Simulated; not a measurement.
{"property": "XPS core-level shifts at a defect", "host": "bixbyite In₂O₃", "formula": "In2O3", "space_group": "Ia-3", "defect": "Al on a site of In next to N on a site of O", "symbol": "Al_In–N_O(+1)", "charge": 1, "series": ["Core-level shifts of Al in bixbyite In₂O₃", "Core-level shifts of N in bixbyite In₂O₃", "Core-level shifts of the host's atoms around a guest on a site of In next to N on a site of O in bixbyite In₂O₃"], "method": "Every value is calculated by DFT, and not measured, in the plane-wave PAW program VASP 6.6.1. The cell has 160 sites, on a lattice from r²SCAN in our DFT code, with one mean-value k-point, a cutoff of 410 eV and the PAW files Al_GW, In_d, N and O. The start is the lowest state of this charge in an earlier search of many sites, shapes and spins, in r²SCAN and HSE06. Its relaxation is in the meta-GGA r²SCAN, as a closed shell. That state's bonds, charges and core levels are used to choose at most three atoms, within 5.5 Å of the defect. On that structure, r²SCAN, the screened hybrid HSE06 and the GGA PBEsol give each one's binding energy as the difference of two total energies (ΔSCF), without and with a whole core hole. Its electron leaves the cell, the valence electrons relax, and the atoms and the other core electrons are held. The hole has no spin, and there is no spin–orbit coupling. Such an energy holds a constant of the PAW file, so only its shift is given, from a reference in the same supercell. Our own code aligns each cell with the perfect one by its far atoms' core levels, and takes out the potential of a charged defect's images, as Kumagai and Oba's point charges (Phys. Rev. B 89, 195205) in the crystal's calculated static permittivity. Bader charges are from critic2, with the smooth valence density summed in the whole density's basins, so they can differ from all-electron ones. The warm-ups start from neutral atoms' density, which in a charged cell draws a harmless warning from VASP's mixer (BRMIX).", "definitions": "A positive shift is to a higher binding energy. It's that between two peaks of one sample, with one Fermi level, in the limit of few defects. A defect that moves the Fermi level also moves all the peaks together, which isn't counted. A charged defect's own potential is counted, with no screening by free carriers or by a nearby defect of the other sign. The initial-state part is from the Kohn–Sham core level in the ground state, and the screening part is the rest, which is negative where the electrons screen the hole better than at the reference. The final state is the one that an SCF with a closed shell reached, and there are no satellites, widths or intensities. Few atoms lie beside a dilute defect, so a shift doesn't show that its peak could be seen. A small v is a vacancy.", "lab_check": "This method missed its lab check, whose mark was a mean miss of 25%. On 36 shifts of a host's atom with one or two known bonds changed, r²SCAN's mean miss was 0.63 eV, or 56% of the measured shifts' mean size (59% in HSE06 and 52% in PBEsol). Of the 34 that were measured at 0.3 eV or more, it gave 33 the right sign and 1 almost no shift, but it gave the smaller shift of Si–H in silicon the wrong sign. All are lines of O, C, Si, Ge or As, so no metal's line was checked, and none was measured at a lone defect in a bulk crystal. They are of the same bond at a surface, at an interface or in a film, where its strain, screening and charge differ. Our shift was too large in 13 of the 14 where our defect was charged (mostly O–H), and too small in 15 of the 22 where it was neutral. On 6 shifts between two forms of a guest, mostly in heavily doped or implanted samples, r²SCAN's mean miss was 2.55 eV (89%), with every sign right. Most of that miss is from two shifts in SiO₂ between forms of opposite charge, which it made about 2.5 times too large.", "known_error": "In our tests in r²SCAN, a cell about twice as large moved 35 shifts at 16 charged defects by a mean 0.02 eV (1.5% of their mean size) and at most 0.08, and 12 shifts at 6 neutral ones by a mean 0.04 eV (6%) and at most 0.15, at a deep defect in silicon. A cutoff of 600 eV with harder PAW files for the light elements moved 20 shifts by a mean 0.01 eV (0.7%). Like atoms' core levels in the perfect cells differ by up to 0.04 eV, and mostly by under 0.01, so a shift of under 0.1 eV means little. Searching 61 defects again, with three times the random moves, found a lower state at 7 of their 183 stable charges (4%).", "notes": ["In our tests on a few gas molecules, the frozen core of this PAW file for Al put two Al 2p shifts a mean 0.15 eV (12%) off all-electron ΔSCF's in PySCF."], "lines": [{"line": "Al 2p", "atom": "Al1", "which": "the defect's own Al", "neighbours_in_r²SCAN": "1 N at 1.93 Å and 5 O at 1.94 to 2.01 Å", "Bader_charge_in_r²SCAN_e": 2.5, "against": "the line of Al_In(0) in the same crystal", "shift_eV": {"r²SCAN": 0.26, "HSE06": 0.27, "PBEsol": 0.24}, "agreement_between_methods": "The three methods agree on the sign. They span 0.03 eV, or 12% of their mean size.", "parts_in_r²SCAN_eV": {"initial_state": 0.29, "screening": -0.03}, "alignment_and_images_included_in_r²SCAN_eV": 0.29, "reference_sites_in_r²SCAN": [{"neighbours": "6 O at 1.98 to 1.99 Å", "Bader_charge_e": 2.52}]}, {"line": "N 1s", "atom": "N2", "which": "the defect's own N", "neighbours_in_r²SCAN": "1 O at 1.60 Å, 1 Al at 1.93 Å and 2 In at 2.30 Å", "Bader_charge_in_r²SCAN_e": -1.06, "against": "the line of N_O(-1) in the same crystal", "shift_eV": {"r²SCAN": 2.79, "HSE06": 2.83, "PBEsol": 2.57}, "agreement_between_methods": "The three methods agree on the sign. They span 0.26 eV, or 10% of their mean size.", "parts_in_r²SCAN_eV": {"initial_state": 2.34, "screening": 0.45}, "alignment_and_images_included_in_r²SCAN_eV": 0.5, "reference_sites_in_r²SCAN": [{"neighbours": "4 In at 2.09 to 2.16 Å", "Bader_charge_e": -1.5}]}, {"line": "O 1s", "atom": "O3", "which": "the O whose bonds the defect changes most, or one of several such, which is on or near a site of its own, 1.6 Å from the nearest part of the defect", "neighbours_in_r²SCAN": "1 N at 1.60 Å, 1 Al at 2.01 Å and 2 In at 2.38 to 2.40 Å", "Bader_charge_in_r²SCAN_e": -1.0, "against": "the line of O in the perfect crystal", "shift_eV": {"r²SCAN": 1.57, "HSE06": 1.55, "PBEsol": 1.55}, "agreement_between_methods": "The three methods agree on the sign. They span 0.02 eV, or 1% of their mean size.", "parts_in_r²SCAN_eV": {"initial_state": 1.61, "screening": -0.04}, "alignment_and_images_included_in_r²SCAN_eV": 0.21, "reference_sites_in_r²SCAN": [{"neighbours": "4 In at 2.13 to 2.23 Å", "Bader_charge_e": -1.29}]}], "structure_in_r²SCAN": {"shape": "One Al lies on a 6-fold site of In, with 1 N at 1.93 Å and 5 O at 1.94 to 2.01 Å. One N lies 0.67 Å from a 4-fold site of O, with 1 O at 1.60 Å, 1 Al at 1.93 Å and 2 In at 2.30 Å. Those two atoms are 1.93 Å apart. Of the host's other atoms, these have drawn apart: O–In from 2.23 to 2.95 Å. The site of In that holds Al is of kind 2 of 2, which has 6 O at 2.13 to 2.23 Å in the perfect crystal.", "largest_force_eV_per_Å": 0.02, "triplet_above_the_closed_shell_at_this_structure_and_k_point_eV": 1.81, "nearest_and_most_shifted_atoms": {"columns": "atom, x, y and z (Å from the defect's middle), Bader charge (e), and initial-state shift (eV; Al 2p, In 3d, N 1s and O 1s) from its own site in the perfect crystal, or for one of the defect's own atoms from its reference", "rows": ["Al1 -0.884 -0.260 0.280 +2.50 +0.29", "N2 0.884 0.260 -0.280 -1.06 +2.34", "O3 0.944 -0.822 0.892 -1.00 +1.61", "O4 -1.826 1.024 -0.822 -1.38 +0.50", "O5 -1.741 -1.587 1.422 -1.38 +0.56", "O6 -1.398 0.958 1.751 -1.38 +0.16", "O7 -1.413 -1.540 -1.142 -1.38 +0.14", "In8 2.125 -0.368 -2.107 +1.88 +0.23", "In9 2.152 2.155 0.039 +1.88 +0.13", "In10 -0.446 1.914 -2.253 +1.89 +0.64", "O11 3.591 1.014 -1.234 -1.28 +0.17", "O12 3.237 1.147 1.556 -1.28 +0.20", "O13 3.241 -1.775 -0.877 -1.28 +0.21", "O14 0.735 3.305 -1.221 -1.27 +0.52", "In15 -2.899 -0.319 -2.221 +1.93 +0.36", "In16 -2.885 2.228 0.650 +1.93 +0.35", "In17 -0.432 -2.503 2.883 +1.89 +0.66", "O18 0.765 -3.877 1.846 -1.27 +0.66", "O19 1.186 -1.705 4.062 -1.28 +0.57"]}, "references": {"Al_In(0)": "One Al lies on a 6-fold site of In, with 6 O at 1.98 to 1.99 Å. The site of In that holds Al is of kind 1 of 2, which has 6 O at 2.18 Å in the perfect crystal.", "N_O(-1)": "One N lies on a 4-fold site of O, with 4 In at 2.09 to 2.16 Å."}, "primitive_cell_Å": ["5.0785 5.0785 5.0785", "5.0785 -5.0785 -5.0785", "-5.0785 5.0785 -5.0785"], "supercell_matrix": [[-1, 1, 0], [-1, -1, -2], [-1, -2, -1]], "nearest_image_Å": 14.4}, "run_times": ["r²SCAN relaxation in VASP, with core levels and a triplet's single point, 3 runs (160 atoms): 764 to 1,331 s each on 16 vCPUs (AMD EPYC, Intel Xeon).", "r²SCAN relaxation of the perfect cell in VASP, with core levels and Bader charges (160 atoms): 545 s on 16 vCPUs (AMD EPYC).", "r²SCAN single point in VASP, and its Bader charges in critic2, 4 runs (160 atoms): 366 to 965 s each on 16 vCPUs (AMD EPYC).", "r²SCAN single points without a core hole and with each, in VASP, from a semilocal warm-up, 4 runs (160 atoms): 1,042 to 1,863 s each on 16 vCPUs (AMD EPYC, Intel Xeon).", "HSE06 single point without a core hole, in VASP, from a semilocal warm-up, 4 runs (160 atoms): 1,427 to 2,308 s each on 16 vCPUs (AMD EPYC, Intel Xeon).", "HSE06 single point with a core hole, in VASP, from a semilocal warm-up, 6 runs (160 atoms): 1,545 to 4,252 s each on 16 vCPUs (AMD EPYC, Intel Xeon).", "PBEsol single points without a core hole and with each, in VASP, from a semilocal warm-up, 4 runs (160 atoms): 307 to 681 s each on 16 vCPUs (AMD EPYC).", "PBEsol single point without a core hole, in VASP, from a semilocal warm-up (160 atoms): 215 s on 16 vCPUs (AMD EPYC)."]}